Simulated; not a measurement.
{"formula": "BaWO4", "space_group": "I4_1/a", "property": "infrared spectrum", "method": {"name": "r²SCAN, from the harmonic vibrations at Γ and the Born charges", "program": "dft", "known_error": "In our tests of r²SCAN on 200 measured infrared and Raman lines of 41 crystals, half of the frequencies were within 1.6% and nine in ten within 7%, soft ones worst, but no intensity was compared with a measurement."}, "notes": ["By symmetry, the optical modes are 3Ag + 5Bg + 5Eg, seen in Raman spectra alone; 4Au + 4Eu, seen in infrared spectra alone; and 3Bu, seen in neither.", "The lines are at their harmonic, transverse frequencies. Stability away from Γ wasn't calculated. Only some are described one by one, mostly the strongest. Intensities are areas, averaged over directions and for a mole of the formula as it's written. A relative one has the largest as 100, and is null where symmetry forbids the line. Brackets give the direction of the field that is absorbed. Only the main shares of the kinetic energy are given. A line with no motion named may still stretch bonds.", "The values leave out spin–orbit coupling.", "The remaining notes are on the crystal's structure and ground state.", "In a wide-gap oxide of Ti, V, Nb, Ta, Mo or W, the gap in r²SCAN is typically 0 to 15% below the measured edge of absorption, by our tests."], "values": {"infrared_active_lines": 8, "strongest_line_cm-1": 811, "its_intensity_km_per_mol": 1920, "total_intensity_km_per_mol": 3492, "highest_polar_longitudinal_frequency_cm-1": 901, "lines": [{"frequency_cm-1": 62, "symmetry": "Bg", "relative_intensity": null, "raman_active": true, "kinetic_energy": "W 73%, O 15%", "motion": "shifts WO₄ groups"}, {"frequency_cm-1": 102, "symmetry": "Eu (⊥ c)", "relative_intensity": 9, "raman_active": false, "kinetic_energy": "O 50%, Ba 39%"}, {"frequency_cm-1": 115, "symmetry": "Au (∥ c)", "relative_intensity": 4, "raman_active": false, "kinetic_energy": "Ba 63%, W 31%"}, {"frequency_cm-1": 134, "symmetry": "Eu (⊥ c)", "relative_intensity": 3, "raman_active": false, "kinetic_energy": "O 58%, Ba 25%, W 17%"}, {"frequency_cm-1": 268, "symmetry": "Au (∥ c)", "relative_intensity": 7, "raman_active": false, "kinetic_energy": "O 90%", "motion": "bends WO₄ groups"}, {"frequency_cm-1": 302, "symmetry": "Eu (⊥ c)", "relative_intensity": 10, "raman_active": false, "kinetic_energy": "O 88%", "motion": "bends WO₄ groups"}, {"frequency_cm-1": 377, "symmetry": "Au (∥ c)", "relative_intensity": 2, "raman_active": false, "kinetic_energy": "O 98%", "motion": "bends WO₄ groups"}, {"frequency_cm-1": 806, "symmetry": "Au (∥ c)", "relative_intensity": 48, "raman_active": false, "kinetic_energy": "O 89%", "motion": "stretches W–O antisymmetrically"}, {"frequency_cm-1": 811, "symmetry": "Eu (⊥ c)", "relative_intensity": 100, "raman_active": false, "kinetic_energy": "O 88%", "motion": "stretches W–O antisymmetrically"}, {"frequency_cm-1": 938, "symmetry": "Ag", "relative_intensity": null, "raman_active": true, "kinetic_energy": "O 100%", "motion": "stretches W–O symmetrically"}], "all_absorbing_lines_cm-1": [102, 115, 134, 268, 302, 377, 806, 811], "their_relative_intensities": [9, 4, 3, 7, 10, 2, 48, 100]}, "structure": {"origin_choice": 2, "cell": {"a": 5.644, "c": 12.687}, "sites": [["Ba", "4a", 0, 0.25, 0.125], ["W", "4b", 0, 0.25, 0.625], ["O", "16f", 0.125, 0.0196, 0.7036]], "relaxed_in": "r²SCAN", "starting_structure": "a calculated one from the Materials Project"}, "measured": ["The measured highest Raman-active phonon that isn't an LO mode is 926 cm⁻¹, the highest Raman-active mode, at room temperature, by Raman scattering, on a single crystal (Manjón et al., arXiv:cond-mat/0605647, 2006).", "A measured frequency includes anharmonicity, which a harmonic one leaves out, and a mode that the measurement doesn't see can lie higher."], "ground_state": {"method": "r²SCAN", "program": "dft", "energy_above_hull_meV_per_atom": 0, "magnetic_order": "none"}, "notes_on_the_results": {"notes": ["The measured lines, matched by symmetry and order, are from Manjón et al. (arXiv:cond-mat/0605647; at 300 K) and as quoted by Manjón et al. (arXiv:cond-mat/0605647; at 300 K).", "The Born charges, as means over directions and each element's atoms, are 2.99 for Ba, 4.02 for W and −1.75 for O."]}, "run_times": {"this_property": ["r²SCAN DFPT Γ-point phonons, permittivity and Born charges with their ground state (12 atoms, 4×4×4 k-mesh): 1.8 min on 16 vCPUs (Intel Xeon)."]}}